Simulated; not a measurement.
{"material": "Ti on ZnO(000-1)", "family": "contacts to zinc oxide and gallium oxide", "design": {"semiconductor": "ZnO", "face": "(000-1)", "contact": "Ti"}, "name": "Ti on ZnO(000-1)", "semiconductor": "ZnO", "semiconductor_face": "(000-1)", "contact": "Ti", "contact_structure": "hcp", "contact_space_group": "P6_3/mmc", "spin": "none, so any magnetic order is left out", "terminating_element": null, "segregated_element": null, "method": "Periodic cells of alternating semiconductor and contact, each with two interfaces and its own orientation of the contact, which takes the strain. The learned potential PET-MAD chose each cell's endings and arrangement. Our DFT code then relaxed all but the semiconductor's middle in r²SCAN (PAW, 480 eV). A barrier joins r²SCAN's Fermi level to the bulk's HSE06 band edges through the electrostatic potential in that middle, with spin–orbit coupling in the valence edge. It is the named face's, and the interface energy is the mean of that face's and the opposite one's. The interface energy is against the bulk semiconductor and the strained contact, whose strain energy is the learned potential's, at the chemical potentials given, which are in the middle of any range that is left free, and against the pure element for any added atoms. That with no reservoir has each cell at the potentials that favour it least, of those that the two crystals allow. A relaxation has settled once its forces are under 0.12 eV/Å and the next step promises under 0.03 eV, or once they are under 0.35 eV/Å and two steps have gained under 0.03 eV.", "check_against_measurements": {"summary": "This method failed its comparison with measurements on such contacts. Against published electron barriers of 28 contacts on ZnO and β-Ga₂O₃, it was 0.57 eV off (root mean square), and 0.28 eV too low on average. The difference between two contacts was 0.75 eV off, which is worse than the 0.25 eV of predicting none, as it makes barriers vary with the metal far more than measured ones do. Compounds and interface energies are unchecked. That comparison came before the search was made to favour stoichiometric faces, and a rerun of most of its cases was still worse than predicting none. The calculated gaps of ZnO and β-Ga₂O₃ are only 2.50 and 4.19 eV, against a measured 3.35 (as quoted in Allen's thesis, University of Canterbury, 2008) and 4.88 (as quoted by Mock et al., Physical Review B 96, 245205, 2017), so hole barriers are probably too low. So these values are this method's, and aren't known to be a real contact's.", "properties": {}}, "notes": ["on this polar face the barrier is rough, as the potential's slope in the semiconductor's middle is followed in a straight line to the face", "every interface is clean and at 0 K; the search lets the outer 3 to 4 Å of each crystal mix, which for a reactive metal can take up most or all of the contact, as that may be only 11 Å thick", "the search is short and can miss the lowest arrangement, and the barriers have no image lowering or band bending", "the k-mesh is shifted to leave out the zone's centre, so states at a band's very edge aren't sampled; a negative barrier means that the Fermi level lies in the band, and its size is rough", "VASP supplied the band edges' small steps from the k-mesh to the true extrema, and the spin–orbit shift", "in choosing the cells, any more or less O than a stoichiometric face has was priced at whichever end of the semiconductor's range of chemical potentials favours it least", "the search could add or remove outer atoms, so the element that meets the contact needn't be the one that usually ends this face"], "caution": "Some of these results are doubtful; see the notes after them.", "electron_barrier_eV": -0.8, "hole_barrier_eV": 3.3, "hse06_band_gap_eV": 2.5, "interface_energy_J_per_m2": -8.96, "interface_energy_with_no_reservoir_J_per_m2": -5.59, "values_are": "means over the cells", "cells_without_a_result": 0, "barrier_standard_error_eV": 0.27, "barrier_standard_error_is": "from the 0.27 eV by which such a contact's cells usually scatter", "chemical_potentials_against_the_elements_eV": {"Zn": -1.64, "O": -1.64, "Ti": 0.0}, "cells": [{"contact_face": "(10-10)", "contact_strains_percent": [4.7, -4.4], "area_angstrom2": 27.3, "formula": "O31Ti20Zn24", "electron_barrier_eV": -0.8, "hole_barrier_eV": 3.3, "interface_energy_J_per_m2": -8.96, "rough_electron_barrier_at_the_opposite_face_eV": 0.18, "depth_of_the_deepest_atom_whose_bonding_differs_from_the_bulks_angstrom": 5.2, "k_mesh": [6, 6, 1], "largest_force_eV_per_angstrom": 0.093, "relaxation_settled": true, "thickest_mixed_layer_angstrom": 3.9, "contact_atoms": 20, "contact_atoms_over_3.6_angstrom_from_the_semiconductors": 2, "structure_from_the_learned_potential": {"lattice_angstrom": [[4.858, 2.805, 0.0], [-4.858, 2.805, 0.0], [-0.052, -2.315, 34.422]], "species": ["O", "Ti", "Ti", "O", "O", "Ti", "Ti", "O", "O", "O", "O", "Ti", "O", "Zn", "Zn", "Zn", "Zn", "Zn", "Zn", "O", "O", "O", "Zn", "Zn", "Zn", "O", "O", "O", "Zn", "Zn", "Zn", "O", "O", "O", "Zn", "Zn", "Zn", "O", "O", "O", "Zn", "Zn", "Zn", "O", "O", "O", "Zn", "Zn", "Zn", "O", "O", "O", "Zn", "Zn", "O", "Zn", "Ti", "Ti", "Ti", "O", "O", "O", "O", "Ti", "Ti", "Ti", "Ti", "Ti", "Ti", "Ti", "Ti", "Ti", "Ti", "Ti", "Ti"], "cartesian_positions_angstrom": [[-1.209, 3.46, -13.398], [2.981, 2.366, -12.457], [0.612, 3.727, -12.457], [-3.341, 2.565, -12.169], [-0.911, 1.17, -12.169], [-1.813, 2.411, -10.818], [0.562, 0.915, -10.818], [2.501, 1.573, -10.685], [0.166, 2.922, -10.683], [-3.411, 2.247, -9.639], [-1.154, 0.946, -9.634], [1.81, 3.074, -9.493], [1.607, 2.822, -7.712], [-3.207, 2.849, -7.721], [-0.7, 1.43, -7.725], [-0.785, 4.199, -7.62], [-1.634, 2.771, -5.586], [0.019, 0.031, -5.597], [1.622, 2.809, -5.63], [1.634, 0.96, -4.915], [-1.631, 0.916, -4.911], [0.002, 3.742, -4.954], [1.619, 0.935, -2.929], [-1.619, 0.935, -2.929], [0.0, 3.74, -2.929], [-1.619, 2.805, -2.296], [0.0, 0.0, -2.296], [1.619, 2.805, -2.296], [-1.619, 2.805, -0.316], [0.0, 0.0, -0.316], [1.619, 2.805, -0.316], [1.619, 0.935, 0.316], [-1.619, 0.935, 0.316], [0.0, 3.74, 0.316], [1.619, 0.935, 2.296], [-1.619, 0.935, 2.296], [0.0, 3.74, 2.296], [-1.619, 2.805, 2.929], [0.0, 0.0, 2.929], [1.619, 2.805, 2.929], [-1.623, 2.807, 4.862], [0.003, -0.011, 4.891], [1.62, 2.797, 4.908], [1.631, 0.914, 5.56], [-1.608, 0.955, 5.537], [-0.019, 3.727, 5.556], [-1.58, 1.016, 7.476], [-0.061, 3.689, 7.499], [-3.215, 3.682, 7.508], [1.64, 2.826, 7.927], [-0.004, 5.589, 8.076], [-1.644, 2.801, 8.473], [1.916, 2.555, 9.786], [-0.321, 5.182, 9.948], [2.104, 4.219, 10.94], [0.413, 1.462, 11.179], [-1.771, 2.948, 10.519], [3.055, 2.934, 12.252], [0.583, 4.305, 12.3], [-1.388, 3.731, 12.491], [-2.534, 1.668, 13.465], [1.142, 2.419, 12.947], [-0.141, 0.213, 13.466], [-0.648, 2.213, 13.816], [1.83, 0.773, 13.826], [1.71, 3.419, 15.012], [4.191, 2.095, 15.137], [0.523, 1.464, 16.66], [-1.9, 2.874, 16.608], [0.53, 4.263, 17.706], [2.967, 2.86, 17.657], [-0.674, 2.173, 19.333], [1.778, 0.788, 19.253], [4.127, 2.085, 20.301], [1.714, 3.471, 20.303]]}, "structure_relaxed_in_r2scan": {"lattice_angstrom": [[4.858, 2.805, 0.0], [-4.858, 2.805, 0.0], [-0.104, -2.201, 34.215]], "species": ["O", "Ti", "Ti", "O", "O", "Ti", "Ti", "O", "O", "O", "O", "Ti", "O", "Zn", "Zn", "Zn", "Zn", "Zn", "Zn", "O", "O", "O", "Zn", "Zn", "Zn", "O", "O", "O", "Zn", "Zn", "Zn", "O", "O", "O", "Zn", "Zn", "Zn", "O", "O", "O", "Zn", "Zn", "Zn", "O", "O", "O", "Zn", "Zn", "Zn", "O", "O", "O", "Zn", "Zn", "O", "Zn", "Ti", "Ti", "Ti", "O", "O", "O", "O", "Ti", "Ti", "Ti", "Ti", "Ti", "Ti", "Ti", "Ti", "Ti", "Ti", "Ti", "Ti"], "cartesian_positions_angstrom": [[-1.124, 3.387, -13.255], [3.086, 2.342, -12.42], [0.719, 3.685, -12.393], [-3.26, 2.516, -12.07], [-0.792, 1.12, -12.069], [-1.712, 2.362, -10.726], [0.68, 0.873, -10.688], [2.607, 1.54, -10.68], [0.289, 2.872, -10.615], [-3.306, 2.198, -9.527], [-1.032, 0.938, -9.516], [1.95, 3.0, -9.377], [0.903, 3.037, -7.702], [-2.768, 3.087, -7.809], [-0.414, 1.439, -7.627], [-0.622, 4.385, -7.774], [-1.684, 2.748, -5.593], [-0.006, 0.036, -5.577], [1.551, 2.844, -5.649], [1.602, 0.99, -4.902], [-1.694, 0.885, -4.886], [-0.068, 3.761, -4.94], [1.619, 0.935, -2.929], [-1.619, 0.935, -2.929], [0.0, 3.74, -2.929], [-1.619, 2.805, -2.296], [0.0, 0.0, -2.296], [1.619, 2.805, -2.296], [-1.619, 2.805, -0.316], [0.0, 0.0, -0.316], [1.619, 2.805, -0.316], [1.619, 0.935, 0.316], [-1.619, 0.935, 0.316], [0.0, 3.74, 0.316], [1.619, 0.935, 2.296], [-1.619, 0.935, 2.296], [0.0, 3.74, 2.296], [-1.619, 2.805, 2.929], [0.0, 0.0, 2.929], [1.619, 2.805, 2.929], [-1.641, 2.794, 4.866], [-0.014, -0.024, 4.903], [1.603, 2.785, 4.918], [1.614, 0.9, 5.57], [-1.626, 0.942, 5.547], [-0.04, 3.711, 5.562], [-1.62, 1.008, 7.491], [-0.113, 3.653, 7.514], [-3.24, 3.661, 7.523], [1.604, 2.807, 7.95], [-0.044, 5.561, 8.076], [-1.69, 2.774, 8.527], [1.894, 2.547, 9.809], [-0.328, 5.153, 9.928], [2.126, 4.179, 10.977], [0.422, 1.432, 11.218], [-1.777, 2.961, 10.586], [3.103, 2.968, 12.275], [0.607, 4.384, 12.289], [-1.352, 3.761, 12.503], [-2.518, 1.704, 13.522], [1.142, 2.442, 12.879], [-0.116, 0.264, 13.518], [-0.618, 2.268, 13.808], [1.861, 0.834, 13.801], [1.694, 3.408, 15.015], [4.18, 2.077, 15.142], [0.607, 1.534, 16.658], [-1.845, 2.929, 16.619], [0.597, 4.327, 17.63], [3.046, 2.947, 17.557], [-0.647, 2.2, 19.234], [1.829, 0.864, 19.149], [4.213, 2.16, 20.174], [1.756, 3.559, 20.18]]}}], "notes_on_the_results": {"notes": ["in cell 1 one or more of the contact's atoms have at least four O neighbours, as in their oxide, which the mixed layer's thickness can miss; the barrier is that of this reacted interface", "in cell 1 the two interfaces together hold much more O than the semiconductor's formula gives, as the search could add and remove atoms; a real contact with less O to draw on could have another barrier", "at electron barriers under 0.37 eV the Fermi level is inside r²SCAN's own conduction band, whose electrons may hold the barrier up", "in its cell the two crystals have mixed, so the interface isn't abrupt: the barrier there is that of the mixed layer found, and not of the contact's own crystal and face, and the interface energy includes the heat of that reaction, as far as this thin cell and short search let it go", "the search could add or remove atoms at the chemical potentials given, as if from a reservoir, and the interface energy includes what that gained; had the two crystals been their only source, with pure elements left over, the same cells would give −5.59 J/m², or less if those elements reacted in turn"]}, "run_times": ["structure search with the learned potential PET-MAD, 4 runs (75 to 183 atoms): 473 to 1,273 s each on 16 vCPUs (AMD EPYC).", "r²SCAN relaxation in our DFT code (75 atoms): 164 s on 16 vCPUs (AMD EPYC).", "r²SCAN single point in our DFT code (75 atoms): 335 s on 16 vCPUs (AMD EPYC)."]}